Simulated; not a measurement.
{"formula": "AgBi4F13", "space_group": "I-4", "property": "point defect", "of": {"defect": "Pm on Bi's site"}, "method": {"name": "r²SCAN supercell at one k-point, searched from several starting structures in PBEsol, corrected for its size, and set against HSE06's band edges, with the 4f electrons of Pm held in the core, as many as Pm³⁺ has", "program": "VASP 6.6.1, with our DFT code for the band edges and the permittivity, and pydefect 0.10.1 for the correction", "known_error": "This sort of defect wasn't checked systematically, but donors' levels deeper than 0.1 eV were 0.4 eV from measured ones on average, and anion vacancies' 0.6 eV; any level at which the 4f shell of Pm gains or loses an electron is missing, and so is any charge that needs one; formation energies were 0.5 eV off for Schottky and Frenkel pairs, nearly all in halides, and a like calculation of neutral oxygen vacancies was 0.8 eV off."}, "notes": ["Charges from +2 to −2 were calculated, in a supercell of 72 atoms whose images lie 10.9 Å apart. There, at one mean-value k-point, away from Γ, VASP relaxed 15 defect structures with PBEsol, and then, with r²SCAN, the best at each charge that the defect held. A relaxation stops, often at its first step in the second functional, once it is predicted to gain under 4 meV more in the first or 8 meV in the second, and that gain is counted. One that runs out of steps may have up to 50 meV left. The size correction (after Kumagai and Oba) uses a static permittivity of 20 to 36 by axis.", "The band edges are HSE06's, by our DFT code, 5.7 eV apart. Aligned by the mean electrostatic potential, HSE06's valence-band top lies 1.07 eV below r²SCAN's, and its conduction-band bottom 0.41 eV above r²SCAN's, whose gap is 4.19 eV with the supercell's settings. These values leave out spin–orbit coupling, which narrows the ground state's gap by 0.84 eV. Unless it is said below, a deep level stays put while those edges move, so its depth changes by that edge's shift.", "An electron that might trap itself beside it wasn't sought. Only the nearest neighbours are listed, so longer bonds may be left out.", "The remaining notes are on the crystal's structure and ground state.", "r²SCAN puts Cu's and Ag's filled d levels too high, so such a compound's gap is typically 1 to 2 eV too narrow, and can close.", "With spin–orbit coupling a gap in r²SCAN is usually too narrow, so it needn't be nearer the real one than the gap without."], "caution": "Some of these results are doubtful; see the notes after them.", "values": {"stable_charges": null, "transition_levels": null, "formation_energy_with_fermi_level_at_valence_band_top_eV": null, "formation_energy_with_fermi_level_in_mid_gap_eV": null}, "structure": {"cell": {"a": 9.093, "c": 6.043}, "sites": [["Ag", "2a", 0, 0, 0], ["Bi", "8g", 0.0618, 0.2976, 0.5095], ["F", "2c", 0, 0.5, 0.25], ["F", "8g", 0.0665, 0.3588, 0.8935], ["F", "8g", 0.0834, 0.8588, 0.6871], ["F", "8g", 0.1204, 0.7704, 0.2765]], "relaxed_in": "r²SCAN", "starting_structure": "a guess, made by putting other elements into another crystal's structure, and relaxing or resizing it with learned potentials"}, "ground_state": {"method": "r²SCAN", "program": "our DFT code", "energy_above_hull_meV_per_atom": 0, "magnetic_order": "none"}, "notes_on_the_results": {"notes": ["The defect's levels aren't settled, since at a charge of +2 a run didn't finish or didn't settle.", "The study goes on without counting those runs of the defect, so none of the numbers below is settled. That leaves no calculated state at a charge of +2, though one there may be stable. It may lie far lower, so any formation energy below may be far too high, and any charge beyond those that were calculated is a guess. As the Fermi level rises through the gap, the defect's charge goes from +1 to 0. (+1/0) lies 1.49 eV above the valence-band top and 4.18 eV below the conduction-band bottom: its hole traps itself on a single Ag (one with 4 F neighbours). That comes from the closed shell's own orbital, counted from the band edge, which avoids the self-interaction that spreads such a carrier. This level moves with that edge, so HSE06's shift is no part of its depth. This study doesn't try the perfect crystal, which may trap a hole as deeply by itself.", "At a charge of 0, it has 9 F at 2.34 to 2.47 Å, where Bi had 9 F at 2.22 to 2.67 Å. At a charge of +1 the defect has the trapped hole. 81% of its orbital is on one Ag. The Ag's 4 bonds to F, of 2.39 to 2.43 Å, change by between −0.29 and +0.38 Å. The Ag moves 0.73 Å relative to those neighbours.", "Formation energy, not settled: 0.16 eV with the Fermi level in mid-gap (−1.33 eV at the valence-band top and 0.16 eV at the conduction-band bottom), under the conditions of growth that favour the defect most, with chemical potentials, counted from the elements at 0 K, of −11.86 eV for Pm and −4.47 eV for Bi, in equilibrium with solid AgF from our own calculations and solid PmF₃ (structure by analogy). Where the energy is below zero, the defect would form until it had moved the Fermi level.", "At a charge of +1 the defect can capture an electron from the conduction-band bottom, which frees 4.18 eV. Its luminescence isn't settled, since its levels aren't, so these numbers are only for information. The atoms then move, by 8.6 amu^½ Å in mass-weighted distance, and give 1.56 eV to phonons, so the emission peaks at 2.62 eV. Of that relaxation, 0.46 eV is the correction for the cell's size, mostly for the ions' polarisation beyond it. The motion and its forces are only those within the cell. By the forces that set off that motion, the phonons' mean energy is 39 meV, and so the Huang–Rhys factor is 40. That makes the band 0.58 eV wide at half its height in the cold, and 0.73 eV at 300 K. The two states' parabolas cross 1.1 eV up, which is the classical barrier to capture without light. Any error in HSE06's gap passes into these energies.", "At a charge of +2 at least one starting structure didn't settle, or rearranged the whole cell, and is left out. The 4f electrons of Pm are held in the core, so any band edge, level or trapping that they would bring is left out."]}, "run_times": {"this_property": ["Our DFT code, r²SCAN single point (18 atoms, 45 k-points): 11 s on 4 vCPUs (AMD EPYC).", "Our DFT code, HSE06 single point with band energies (18 atoms, 3×3×3 k-mesh, bands at 3 k-points): 54 s on 16 vCPUs (AMD EPYC).", "Our DFT code, r²SCAN single point with band energies (18 atoms, 5×5×5 k-mesh, bands at 4 k-points): 29 s on 4 vCPUs (Intel Xeon).", "Our DFT code, r²SCAN DFPT Γ-point phonons, permittivity and Born charges with their ground state (18 atoms, 45 k-points, further k-points of its own for the field's response): 49 s on 16 vCPUs (AMD EPYC).", "pydefect, finite-size charge corrections, 19 runs: 2 to 5 s each on 4 vCPUs (AMD EPYC), summing to 53 s.", "Its runs, timed or not, include those on the perfect crystal, and any on an element, but not those behind its hull of competing phases."]}}